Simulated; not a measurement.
{"series": "Knocking Mo, kicked with one shared ligand, off bare Mo(110), along the normal, after a modification (1 in the cell, or 1.2 per nm²)", "what_changes": "the modifier, and with it the site", "about": "These values are gathered from the members' own records, and the series may have further members that aren't given here. A pair of members is compared in the methods that have both. The methods disagree on it if two put it in opposite orders, each by more than any stated margin, and it's otherwise too close to tell if one is within that margin. Signs are counted likewise. A percentage is null where the mean size is within the margin. Agreement between methods doesn't show that they're right.", "quantities": [{"quantity": "the least kick that takes it off, in eV", "methods_and_checks": ["Molecular dynamics in r²SCAN in VASP, on few k-points, with each threshold found to within 3%. Where surfaces are compared, each has one site, chosen for its few bonds to the host, and beside a foreign atom if any is. It needn't be the easiest site. A group's atoms all get the same velocity, and the threshold for a recoil of just one of them could be quite different. A sample was searched again in other functionals. Three thresholds in r²SCAN were checked against electron-beam damage. A threshold's largest part is the energy to free an atom, which was checked by 24 elements' cohesive energies, without zero-point or spin–orbit terms. In r²SCAN those are a mean of 0.36 eV (6%) off, and the differences between elements 0.51 eV (25%), of which 94% have the right sign. The three thresholds meet the marks that were set beforehand, but those differences miss theirs, of 20%, so a comparison between elemental solids is rough."], "members": [{"member": "added Br: MoBr from atom 59, with 12 bonds to Mo", "r²SCAN": 9.22}, {"member": "added Cl: MoCl from atom 59, with 12 bonds to Mo", "r²SCAN": 8.85}, {"member": "added F: MoF from atom 50, with 12 bonds to Mo", "note": "Its own record lists doubts.", "r²SCAN": 8.77}, {"member": "added H: MoH from atom 48, with 12 bonds to Mo", "note": "Mo leaves.", "r²SCAN": 7.65}, {"member": "added N: MoN from atom 52, with 13 bonds to Mo", "note": "Mo leaves.", "r²SCAN": 9.08}, {"member": "added S: MoS from atom 32, with 13 bonds to Mo", "note": "Mo leaves.", "r²SCAN": 10.6}]}, {"quantity": "the frozen removal energy, in eV", "methods_and_checks": ["In VASP, on few k-points. The energy to take the kicked atoms far away with every atom frozen, theirs and the slab's, as single points on the r²SCAN structure. The slab and the free atoms are each neutral, and each the lowest that a few starting spins led to. The other methods start from r²SCAN's electronic states, and only rVV10 has long-range dispersion. Nothing relaxes, so it's more than a desorption energy. It can't be measured."], "members": [{"member": "added Br: MoBr from atom 59, with 12 bonds to Mo", "r²SCAN": 8.3, "r²SCAN+rVV10": 8.86, "PBEsol": 9.89, "RPBE": 7.53}, {"member": "added Cl: MoCl from atom 59, with 12 bonds to Mo", "r²SCAN": 8.23, "r²SCAN+rVV10": 8.77, "PBEsol": 9.79, "RPBE": 7.45}, {"member": "added F: MoF from atom 50, with 12 bonds to Mo", "note": "Its own record lists doubts.", "r²SCAN": 8.64, "r²SCAN+rVV10": 9.09, "PBEsol": 10.05, "RPBE": 7.77}, {"member": "added H: MoH from atom 48, with 12 bonds to Mo", "r²SCAN": 8.49, "r²SCAN+rVV10": 8.92, "PBEsol": 9.99, "RPBE": 7.89}, {"member": "added N: MoN from atom 52, with 13 bonds to Mo", "r²SCAN": 12.43, "r²SCAN+rVV10": 12.91, "PBEsol": 14.29, "RPBE": 11.62}, {"member": "added S: MoS from atom 32, with 13 bonds to Mo", "r²SCAN": 11.34, "r²SCAN+rVV10": 11.89, "PBEsol": 12.96, "RPBE": 10.4}], "agreement": {"margin": 0.1, "all methods": {"on_each_member's_sign": {"agree": 6, "disagree": 0}, "on_each_pair's_order": {"agree": 12, "disagree": 1, "too_close_to_tell": 2}}, "r²SCAN+rVV10 against r²SCAN": {"on_each_member's_sign": {"agree": 6, "disagree": 0}, "on_each_pair's_order": {"agree": 13, "disagree": 0, "too_close_to_tell": 2}, "mean_difference": 0.502, "mean_absolute_difference_as_percent_of_the_mean_size": 5.2, "mean_absolute_difference_in_changes_between_members_as_percent_of_their_mean_size": 3.3}, "PBEsol against r²SCAN": {"on_each_member's_sign": {"agree": 6, "disagree": 0}, "on_each_pair's_order": {"agree": 12, "disagree": 0, "too_close_to_tell": 3}, "mean_difference": 1.59, "mean_absolute_difference_as_percent_of_the_mean_size": 16.6, "mean_absolute_difference_in_changes_between_members_as_percent_of_their_mean_size": 8.7}, "RPBE against r²SCAN": {"on_each_member's_sign": {"agree": 6, "disagree": 0}, "on_each_pair's_order": {"agree": 13, "disagree": 1, "too_close_to_tell": 1}, "mean_difference": -0.795, "mean_absolute_difference_as_percent_of_the_mean_size": 8.3, "mean_absolute_difference_in_changes_between_members_as_percent_of_their_mean_size": 6.7}}}]}